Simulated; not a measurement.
{"formula": "Ca2NiSn3", "space_group": "Cm", "property": "electric field gradients and quadrupole couplings", "method": {"name": "r²SCAN", "program": "our DFT code", "known_error": "In our tests on 74 crystals, 83 quadrupole couplings of various elements lay typically 10% from the measured ones, and within 25% four times in five, though small ones can be far off."}, "notes": ["The gradients are for atoms at rest. Vzz is the tensor's principal value of largest size. A coupling is the size of eQVzz/h, for the isotope's tabulated quadrupole moment Q (Stone, IAEA, INDC(NDS)-0833, 2021). A site's number counts its element's sites in the structure's order.", "Spin–orbit coupling is left out, which can move the gradients at and beside Sn. In our tests it moved some heavy elements' by next to nothing, and Bi's in Bi₂Se₃ by over half.", "The gradient at Ni is less sure than the known error says. In our repeats of gradients over 0.3 × 10²¹ V/m² that passed our other checks, our DFT code's and VASP's sizes differed by over a quarter at 17 of 48 sites of Ni and 12 of 44 of Ir, against 4% of all others."], "caution": "Some of these results are doubtful; see the notes after them.", "values": {"sites": {"Ca1": {"Vzz_1e21_V_per_m2": -0.83, "asymmetry": 0.2, "Vzz_axis": "towards a neighbouring Ni", "isotope": "43Ca", "quadrupole_coupling_size_MHz": 0.814, "highest_NQR_line_MHz": 0.174}, "Ca2": {"Vzz_1e21_V_per_m2": 2.17, "asymmetry": 0.55, "Vzz_axis": "at 86° to its shortest bond (to Ni)", "isotope": "43Ca", "quadrupole_coupling_size_MHz": 2.14, "highest_NQR_line_MHz": 0.445}, "Ni": {"Vzz_1e21_V_per_m2": 0.5, "asymmetry": 0.6, "isotope": "61Ni", "quadrupole_coupling_size_MHz": 1.96, "highest_NQR_line_MHz": 1.04}, "Sn1": {"Vzz_1e21_V_per_m2": -12.7, "asymmetry": 0.42}, "Sn2": {"Vzz_1e21_V_per_m2": -5.62, "asymmetry": 0.96}, "Sn3": {"Vzz_1e21_V_per_m2": -25.9, "asymmetry": 0.53}}}, "structure": {"cell": {"a": 11.02, "b": 4.656, "c": 7.68, "beta": 131.96}, "sites": [["Ca", "2a", 0, 0, 0], ["Ca", "2a", 0.1125, 0, 0.5872], ["Ni", "2a", 0.3666, 0, 0.5254], ["Sn", "2a", 0.3784, 0, 0.1993], ["Sn", "2a", 0.6569, 0, 0.9138], ["Sn", "2a", 0.7403, 0, 0.4159]], "relaxed_in": "r²SCAN", "starting_structure": "a calculated one from the Alexandria database"}, "ground_state": {"method": "r²SCAN", "program": "our DFT code", "energy_above_hull_meV_per_atom": 82, "magnetic_order": "none"}, "notes_on_the_results": {"notes": ["At Ni, Sn1, Sn2 and Sn3, a coarser mesh of k-points may change the gradient by up to a quarter, or by 0.04 × 10²¹ V/m² where it is small.", "Where the asymmetry is near 1, Vzz's sign and axis say little."]}, "run_times": {"this_property": ["Our DFT code, r²SCAN single point with electric field gradients, 2 runs (6 atoms): 21 s (1,296 k-points) and 37 s (2,688 k-points) on 16 vCPUs (AMD EPYC)."]}}